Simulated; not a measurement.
{"formula": "Co5(P2O7)4", "space_group": "P-1", "property": "relaxed structure and formation energy", "method": {"name": "r²SCAN+U (U = 2.3 eV on Co)", "program": "dft", "known_error": "On oxides and halides with a U in our tests, it missed measured formation enthalpies by 0.03 eV per atom and volumes by 1% on average. Its competing phases and elements may have used any of our builds. Put on one zero, their energies agreed within 0.13 meV per atom in nine of ten, but about one magnetic run in fifty ended in another state."}, "notes": ["DFT took every step of the relaxation. No distortion of lower symmetry was looked for, except any that an order of spins or orbitals brings, so the crystal may be unstable against one.", "The hull is built from a list of measured and predicted phases of these elements, in the same method. Most of those were relaxed by a learned potential and then loosely by DFT, which in a few left the potential's cell as it was.", "The energies of the metals with a U, and of O₂, F₂ and Cl₂, each have a shift that is fitted to measured formation enthalpies.", "A label such as Co1 counts that element's sites, in the structure's order.", "The formation energy is relative to Co's fitted energy, black P (measured enthalpies usually start from red P or else from white P, which lies higher) and O₂'s fitted energy.", "Its gap is called direct or indirect in the zone of the magnetic cell, which is twice as large as the crystal's primitive cell and folds its bands.", "In our tests on oxides, the gap in r²SCAN with a U missed measured ones by 0.5 eV on average, and was about as often too wide as too narrow.", "r²SCAN+U can choose the wrong magnetic order, or give one to a crystal that really has none."], "caution": "Some of these results are doubtful; see the notes after them.", "values": {"formation_energy_eV_per_atom": -1.91, "energy_above_hull_meV_per_atom": 132, "band_gap_eV": 0.09, "gap_is_direct": true, "least_direct_gap_eV": 0.09, "density_g_per_cm3": 3.26, "volume_Å3_per_atom": 12.31, "magnetic_order": "antiferromagnetic", "kind_of_order_is_decided_in_this_method": false, "net_moment_μB_per_formula_unit": 0.0, "dimensions_of_bonding": 3, "is_polar": false, "nearest_neighbours_Å": {"P–O": 1.46, "Co–O": 1.79}, "neighbours": {"Co1": "6 O (2 at 1.87, 2 at 2.05 and 2 at 2.06 Å) [CoO₆ octahedron, uneven bonds, angles 79 to 101°]", "Co2": "6 O at 1.97 to 2.19 Å [CoO₆ octahedron, uneven bonds, angles 79 to 106°]", "Co3": "4 O at 1.79 to 1.93 Å [CoO₄, with angles of 96 to 148°]", "P1, P2, P3 and P4": "4 O at 1.46 to 1.62 Å", "O1 and O11": "2 P at 1.58 to 1.62 Å (132 to 140° apart)", "O2, O4 and O6": "1 P at 1.54 to 1.56 Å and 2 Co at 2.04 to 2.19 Å", "O3, O5, O7, O9, O13 and O14": "1 P at 1.50 to 1.53 Å and 1 Co at 1.84 to 2.05 Å (P–O–Co 120 to 149°)", "O8": "1 P at 1.54 Å and 1 Co at 1.79 Å (P–O–Co 167°)", "O10 and O12": "1 P at 1.46 to 1.53 Å"}, "shortest_distances_of_other_pairs_Å": {"Co–Co": 3.13}, "lowest_mixture_of_other_formulas": [{"formula": "CoP2O6", "space_group": "C2/c", "share_of_atoms": 0.658, "formation_energy_eV_per_atom": -2.231, "structure_is_from": "the Materials Project"}, {"formula": "Co2P2O7", "space_group": "P2_1/c", "share_of_atoms": 0.268, "formation_energy_eV_per_atom": -2.133, "structure_is_from": "the Materials Project"}, {"formula": "O2", "share_of_atoms": 0.073}], "energy_above_that_mixture_meV_per_atom": 132, "lower_form_from_a_second_start": {"space_group": "P-1", "cell": {"a": 7.49, "b": 7.658, "c": 10.106, "alpha": 70.15, "beta": 86.64, "gamma": 87.07}, "sites": [["Co", "1a", 0, 0, 0], ["Co", "2i", 0.257, 0.3379, 0.9404], ["Co", "2i", 0.242, 0.3869, 0.3849], ["P", "2i", 0.0507, 0.2592, 0.6885], ["P", "2i", 0.1817, 0.0555, 0.2612], ["P", "2i", 0.3409, 0.6966, 0.6992], ["P", "2i", 0.344, 0.7168, 0.9843], ["O", "2i", 0.0149, 0.9245, 0.3281], ["O", "2i", 0.1256, 0.1955, 0.8373], ["O", "2i", 0.212, 0.5395, 0.7758], ["O", "2i", 0.1321, 0.1474, 0.1022], ["O", "2i", 0.1083, 0.6073, 0.3218], ["O", "2i", 0.2927, 0.5144, 0.0399], ["O", "2i", 0.1992, 0.3303, 0.5782], ["O", "2i", 0.1558, 0.2039, 0.3299], ["O", "2i", 0.1972, 0.8418, 1.0156], ["O", "2i", 0.2654, 0.8423, 0.5767], ["O", "2i", 0.382, 0.7828, 0.8198], ["O", "2i", 0.354, 0.9497, 0.2767], ["O", "2i", 0.4867, 0.2463, 0.9521], ["O", "2i", 0.5206, 0.6075, 0.6685]]}}, "structure": {"cell": {"a": 6.512, "b": 8.095, "c": 10.098, "alpha": 71.89, "beta": 88.9, "gamma": 85.96}, "sites": [["Co", "1a", 0, 0, 0], ["Co", "2i", 0.1595, 0.3717, 0.9421], ["Co", "2i", 0.2223, 0.3854, 0.3828], ["P", "2i", 0.0253, 0.2465, 0.6834], ["P", "2i", 0.2211, 0.0559, 0.2541], ["P", "2i", 0.3051, 0.6795, 0.6998], ["P", "2i", 0.3357, 0.704, 0.9879], ["O", "2i", 0.0396, 0.9326, 0.3282], ["O", "2i", 0.0933, 0.2047, 0.8361], ["O", "2i", 0.1323, 0.5615, 0.7522], ["O", "2i", 0.131, 0.147, 0.1048], ["O", "2i", 0.1616, 0.6209, 0.3473], ["O", "2i", 0.169, 0.5704, 0.0315], ["O", "2i", 0.1956, 0.304, 0.5798], ["O", "2i", 0.2061, 0.1952, 0.3295], ["O", "2i", 0.2545, 0.879, 0.999], ["O", "2i", 0.2447, 0.8446, 0.5808], ["O", "2i", 0.3857, 0.7324, 0.8269], ["O", "2i", 0.4189, 0.9556, 0.2625], ["O", "2i", 0.4628, 0.3573, 0.9368], ["O", "2i", 0.4843, 0.5997, 0.6369]], "relaxed_in": "r²SCAN+U (U = 2.3 eV on Co)", "before_relaxation": {"source": "a calculated one from the Materials Project", "space_group": "P-1", "cell": {"a": 6.559, "b": 8.207, "c": 10.194, "alpha": 71.59, "beta": 89.17, "gamma": 86.05}, "sites": [["Co", "1a", 0, 0, 0], ["Co", "2i", 0.1603, 0.3734, 0.9396], ["Co", "2i", 0.2244, 0.3815, 0.3839], ["P", "2i", 0.0209, 0.25, 0.6829], ["P", "2i", 0.2276, 0.052, 0.2579], ["P", "2i", 0.3095, 0.6829, 0.6964], ["P", "2i", 0.3373, 0.7018, 0.986], ["O", "2i", 0.0493, 0.9262, 0.33], ["O", "2i", 0.0897, 0.2065, 0.8359], ["O", "2i", 0.1358, 0.5632, 0.7492], ["O", "2i", 0.1459, 0.1415, 0.106], ["O", "2i", 0.1632, 0.6155, 0.3475], ["O", "2i", 0.169, 0.569, 0.0293], ["O", "2i", 0.1922, 0.3036, 0.5798], ["O", "2i", 0.2122, 0.1884, 0.3334], ["O", "2i", 0.2477, 0.8787, 0.9869], ["O", "2i", 0.2509, 0.8519, 0.5862], ["O", "2i", 0.4009, 0.7195, 0.8297], ["O", "2i", 0.4283, 0.9514, 0.268], ["O", "2i", 0.4657, 0.3523, 0.9316], ["O", "2i", 0.4861, 0.5977, 0.6346]]}}, "notes_on_the_results": {"notes": ["Through their 6 O, Co1 and Co2 each share edges with 2 Co, and corners with 6 P. Through its 4 O, Co3 shares corners with 4 P. Through their 4 O, P1 and P4 each share corners with 4 Co and 1 P (P–O–P 132 to 140°). Through its 4 O, P2 shares corners with 3 Co and 1 P (P–O–P 132°). Through its 4 O, P3 shares corners with 2 Co and 1 P (P–O–P 140°).", "Started from a learned potential's guess instead, DFT relaxes the crystal into another form, with space group P-1 and 13.27 Å³ per atom, which is 3 meV per atom lower. That form is antiferromagnetic, with moments of up to 2.99 μB within atomic spheres.", "Neighbours in that form: Co1 has 6 O (2 at 1.84, 2 at 2.03 and 2 at 2.08 Å) [CoO₆ octahedron, uneven bonds, angles 78 to 102°]. Co2 has 5 O at 1.82 to 2.06 Å [distorted CoO₅ square pyramid]. Co3 has 4 O (2 at 1.83, 1 at 1.85 and 1 at 1.86 Å) [CoO₄ tetrahedron, angles 99 to 118°]. P1, P2, P3 and P4 have 4 O at 1.48 to 1.62 Å. O1 and O11 have 2 P at 1.58 to 1.62 Å (133 to 134° apart). O2 and O4 have 1 P at 1.54 to 1.58 Å and 2 Co at 2.00 to 2.08 Å. O3, O5, O6, O7, O8, O9, O13 and O14 have 1 P at 1.51 to 1.54 Å and 1 Co at 1.82 to 1.97 Å (P–O–Co 126 to 163°). O10 and O12 have 1 P at 1.48 Å. The shortest Co–Co distance is 3.17 Å.", "The other values and the later notes are of the crystal, and not of that form.", "No other structure of this formula was found to lie lower.", "Occupations of the d shells' natural orbitals, out of 1 for each spin, with U = 2.3 eV on Co: Co1, majority 1.00 × 3, 0.99 × 2 and minority 1.00, 0.36, 0.18, 0.17, 0.15; Co2, majority 1.00 × 3, 0.99 × 2 and minority 0.99, 0.71, 0.14 × 2, 0.05; Co3, majority 1.00 × 2, 0.99 × 3 and minority 0.98, 0.30, 0.24, 0.23, 0.13.", "The electrons with a U may settle in several states, and this is the lowest that a search found in this cell."]}, "run_times": {"relaxation_and_ground_state": ["The learned potential PET-OMat, first guess at the structure, which DFT may not use (41 atoms): 27 s on 4 vCPUs (AMD EPYC).", "r²SCAN+U single point, 104 runs: from 6 s (41 atoms, 36 k-points, light settings) to 8.9 min (82 atoms, 96 k-points, spin-polarised) on 16 vCPUs, summing to 2.6 h.", "r²SCAN+U search for the lowest filling of the orbitals, 4 runs (spin-polarised, light settings): from 2.8 min (41 atoms, 8 k-points) to 5.1 min (82 atoms, 4 k-points) on 16 vCPUs, summing to 16 min.", "r²SCAN+U relaxation, 10 runs: from 44 s (41 atoms, 96 k-points, 2 steps) to 23 min (82 atoms, 48 k-points, spin-polarised, 11 steps) on 16 vCPUs, summing to 43 min.", "r²SCAN+U single point (82 atoms, 24 k-points, spin-polarised, light settings): 5.1 min on 16 vCPUs (Intel Xeon).", "r²SCAN+U single point with band energies, 2 runs (82 atoms, 100 k-points, spin-polarised): 4.0 min (bands at 118 k-points) and 6.3 min (bands at 54 k-points) on 16 vCPUs.", "Together these used 61 vCPU-hours."]}}